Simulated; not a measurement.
{"formula": "Bi2OSe2", "space_group": "P4/nmm", "property": "effective masses", "method": {"name": "HSE06 with spin–orbit coupling and without phonons, as the bare bands' conductivity masses, averaged over each edge's carriers at 300 K", "program": "dft"}, "notes": ["Coordinates of k are in the reciprocal axes of the conventional cell.", "The remaining notes are on the crystal's structure and ground state.", "The ground state's two gaps alone don't show whether spin–orbit coupling has inverted the bands.", "Without spin–orbit coupling, the gap in r²SCAN+rVV10 of a compound of Pb, Bi or Po can be far wider than the real one, as it is in PbTe and Bi₂Te₃.", "With spin–orbit coupling a gap in r²SCAN+rVV10 is usually too narrow, unless the bands are inverted, so it needn't be nearer the real one than the gap without."], "caution": "Some of these results are doubtful; see the notes after them.", "values": {"electron_mass_mₑ": 0.13, "electron_mass_in_the_lightest_direction_mₑ": 0.085, "electron_mass_in_the_heaviest_direction_mₑ": "over 50", "electron_density_of_states_mass_mₑ": 0.89, "effective_density_of_conduction_states_at_300_K_per_cm3": 2.1e+19, "hole_mass_mₑ": 0.22, "hole_mass_in_the_lightest_direction_mₑ": 0.15, "hole_mass_in_the_heaviest_direction_mₑ": 34, "hole_density_of_states_mass_mₑ": 1.1, "effective_density_of_valence_states_at_300_K_per_cm3": 3e+19}, "structure": {"origin_choice": 2, "cell": {"a": 4.04, "c": 14.621}, "sites": [["Bi", "2c", 0.25, 0.25, 0.0835], ["Bi", "2c", 0.25, 0.25, 0.6365], ["O", "2a", 0.75, 0.25, 0], ["Se", "2c", 0.25, 0.25, 0.3999], ["Se", "2c", 0.25, 0.25, 0.8168]], "relaxed_in": "r²SCAN+rVV10", "starting_structure": "a calculated one from the Materials Project"}, "ground_state": {"method": "r²SCAN+rVV10", "program": "dft", "energy_above_hull_meV_per_atom": 32, "magnetic_order": "none"}, "notes_on_the_results": {"notes": ["Electrons at 300 K, from the DFT code's levels in HSE06, with spin–orbit coupling. The sums are on a k-mesh of 20,736 points, which is filled where there are carriers. HSE06's levels were found at 47 distinct points, and give a gap of 0.46 eV. The electrons lie in valleys near k = (0.47, 0, 0.5).", "Over all their valleys, the conductivity mass is 0.085 mₑ in the ab plane and 82 along c, with a harmonic mean of 0.13. The density-of-states mass is 0.89 mₑ, and so the complexity factor is 18.5, which is that mass over the conductivity mass's harmonic mean in all three directions, both unrounded, to the power 3/2. Somewhere among the calculated states within 0.1 eV of the edge, the band meets the next.", "A mass over 50 mₑ is only rough.", "The least direct gap is only 0.46 eV. Light masses often go nearly as that gap, and then share HSE06's error in it. Their mean at 300 K can be well above the mass at the edge itself.", "Holes at 300 K, from the DFT code's levels in HSE06, with spin–orbit coupling. The sums are on a k-mesh of 18,816 points, which is filled where there are carriers. HSE06's levels were found at 45 distinct points, and give a gap of 0.46 eV. The holes lie in four valleys near k = (0.47, 0, 0.5). Another maximum is 0.32 eV further from the gap, in four valleys near k = (0.22, 0.22, 0.5).", "Over all their valleys, the conductivity mass is 0.15 mₑ in the ab plane and 33.6 along c, with a harmonic mean of 0.22. The density-of-states mass is 1.14 mₑ, and so the complexity factor is 11.6, which is that mass over the conductivity mass's harmonic mean in all three directions, both unrounded, to the power 3/2. Somewhere among the calculated states within 0.1 eV of the edge, the band meets the next.", "The sums are corrected by the error that their k-mesh leaves in r²SCAN, which changes the mean mass by 9%."], "on_the_method": {"known_error": "We have no test on so narrow a gap, and in our tests on 15 crystals without moments and with gaps over 1 eV, HSE06's electron masses were typically 10% from the measured ones, while holes' are less sure."}}, "run_times": {"this_property": ["HSE06 single point with band energies (10 atoms, 98 k-points, bands at 3 k-points): 61 s on 16 vCPUs (AMD EPYC).", "r²SCAN single point with band energies, 2 runs (10 atoms, 36 k-points, bands at 33 k-points): 16 to 17 s each on 4 vCPUs (AMD EPYC).", "r²SCAN+SOC single point with band energies, 24 runs (10 atoms, 36 k-points): from 11 s (bands at 1 k-point) to 53 s (bands at 32 k-points) on 32 vCPUs, summing to 11 min.", "HSE06+SOC single point with band energies, 16 runs (10 atoms, 36 k-points): from 3.0 min (bands at 2 k-points) to 16 min (bands at 10 k-points) on 32 vCPUs, summing to 2.3 h.", "Together these used 81 vCPU-hours."]}}